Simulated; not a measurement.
{"formula": "Rb3Li2GaF9", "space_group": "P-3m1", "property": "Bader charges", "method": {"name": "r²SCAN, with Bader's analysis of the density", "program": "our DFT code", "known_error": "In our tests on over 100 crystals, our DFT code's and VASP's mean charges of an element differed by 0.01 e in the median, and by about 0.3 e at most, in perchlorates, where our DFT code's match a calculation with all the electrons."}, "notes": ["Sites are numbered by element in the order of the structure's list, and are given only where an element's atoms differ by 0.05 e or more.", "A Bader charge is not an oxidation state: in a salt it's usually smaller, and in an alloy it also counts how the atoms share the space.", "Our own script averages the atoms' charges, and gives any maximum of the density on a bond between two like atoms of a non-metal or metalloid to those atoms.", "Electrons between the atoms, as in an electride, count as an atom's unless the density has a maximum there.", "The remaining notes are on the crystal's structure and ground state.", "r²SCAN can give a metal moments that are too large, or that the real one lacks, and can choose the wrong order."], "caution": "The crystal's structure or ground state is in some doubt; see the notes after the results.", "values": {"mean_charges_e": {"Rb": 0.9, "Li": 0.93, "Ga": 2.18, "F": -0.75}, "charges_of_unlike_sites_e": {"F1": -0.61, "F2": -0.82}, "mean_basin_volumes_Å3": {"Rb": 21.4, "Li": 3.2, "Ga": 6.5, "F": 14.0}}, "structure": {"cell": {"a": 5.705, "c": 7.209}, "sites": [["Rb", "1a", 0, 0, 0], ["Rb", "2d", "1/3", "2/3", 0.3263], ["Li", "2d", "1/3", "2/3", 0.812], ["Ga", "1b", 0, 0, 0.5], ["F", "3e", 0.5, 0, 0], ["F", "6i", 0.1577, 0.8423, 0.6528]], "relaxed_in": "r²SCAN", "starting_structure": "a calculated one from the Alexandria database"}, "ground_state": {"method": "r²SCAN", "program": "our DFT code", "energy_above_hull_meV_per_atom": 44, "magnetic_order": "ferromagnetic", "kind_of_order_is_decided_in_this_method": false}, "notes_on_the_results": {"notes": ["The remaining notes are on the crystal's structure and ground state.", "The magnetic order is undecided, since the lowest states are too close to rank with confidence.", "The ground state's Fermi level lies about 0.2 eV below a gap of about 7.4 eV, with 1 hole between them for every 15 atoms. The crystal's carriers and moments are those of holes in its anions' p bands. A functional without exact exchange spreads such holes too far, and so can a hybrid on the same symmetric structure. A real crystal would probably trap them, on single anions or in bonds between two, and not be a magnetic metal."]}, "run_times": {"this_property": ["Our DFT code, r²SCAN single point with Bader charges (15 atoms, 486 k-points, spin-polarised): 38 s on 16 vCPUs (Intel Xeon)."]}}